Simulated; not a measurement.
{"formula": "ScCrPd14", "space_group": "P4/mmm", "property": "orbital make-up of the electronic states", "method": {"name": "r²SCAN, with Löwdin's projections of the states", "program": "our DFT code", "known_error": "In our tests on 61 crystals, our DFT code and VASP agreed within 0.05 eV on a centre and 1 point on a share nine times in ten, but another choice of orbitals often changes a share by 10 to 60% of itself, and typically moves a centre by 0.1 eV, or by 0.3 for an early metal's d and 0.7 for a metal's p."}, "notes": ["Our DFT code projects the states on free atoms' orbitals, made orthogonal by Löwdin's method, and our own script averages over energy, so counts and shares are approximate.", "A shell's centre is the mean energy of the middle 80% of its filled states, over all its element's atoms, and its marks are the means around their 10% and 90% points. Its count includes its share of the bonds, so a formally empty shell has one too.", "Energies are from the Fermi level, and states are counted down to −12 eV, or −17 for Sc 3d and Cr 3d. A shell may have gaps between its marks, so its centre is a mean and needn't be a level. Weight in a distant band can pull a mark far out, and the centre too.", "Densities of states are of both spins, and are converged to about 5%, except beside narrow peaks and in dips. Those at the Fermi level are averaged over about 0.1 eV, so beside a steep edge they take in its tail.", "The rest of the states lies in shells that aren't named, such as most elements' outer s, or in no orbital, as between the atoms. Most metals' empty p shells aren't projected on, so their neighbours' counts and shares take in part of that weight.", "The d shell of Sc is wide enough to take in part of the neighbours' states, so its weight in the filled states and at the Fermi level can be too high.", "The remaining notes are on the crystal's structure and ground state.", "r²SCAN puts the magnetic metals Cr, Fe and Co too low in energy beside many of their compounds, so one that has been made can seem unstable, most of all where that element is among its competing phases.", "r²SCAN can give a metal moments that are too large, or that the real one lacks, and can choose the wrong order."], "structure": {"cell": {"a": 5.53, "c": 7.882}, "sites": [["Sc", "1a", 0, 0, 0], ["Cr", "1c", 0.5, 0.5, 0], ["Pd", "1b", 0, 0, 0.5], ["Pd", "1d", 0.5, 0.5, 0.5], ["Pd", "2e", 0, 0.5, 0.5], ["Pd", "2f", 0, 0.5, 0], ["Pd", "8r", 0.2512, 0.2512, 0.2474]], "relaxed_in": "r²SCAN", "starting_structure": "a calculated one from the Alexandria database"}, "values": {"filled_shells": {"Sc 3d": {"electrons_per_atom": 1.7, "centre_eV": -2.76, "lower_mark_eV": -4.7, "upper_mark_eV": -0.7}, "Cr 3d": {"electrons_per_atom": 4.8, "centre_eV": -1.78, "lower_mark_eV": -4.2, "upper_mark_eV": -0.2}, "Pd 4d": {"electrons_per_atom": 9.3, "centre_eV": -2.59, "lower_mark_eV": -4.5, "upper_mark_eV": -0.6}}, "states_at_the_fermi_level_per_eV_per_atom": 1.23, "mean_states_per_eV_per_atom_in_ranges_from_the_fermi_level": {"−1.5 to 0 eV": 1.63, "−0.3 to 0 eV": 1.6, "0 to 0.3 eV": 0.85, "0 to 1.5 eV": 0.42}, "shares_at_the_fermi_level_percent": {"Pd 4d": 83, "Cr 3d": 10, "Sc 3d": 1, "the rest": 6}, "states_at_the_fermi_level_per_eV_per_atom_of_its_element": {"Sc 3d": 0.14, "Cr 3d": 1.88, "Pd 4d": 1.17}}, "ground_state": {"method": "r²SCAN", "program": "our DFT code", "energy_above_hull_meV_per_atom": 15, "magnetic_order": "antiferromagnetic"}, "notes_on_the_results": {"notes": ["Within 1.5 eV of the Fermi level the density of states, per eV and atom and averaged over about 0.1 eV, is highest (1.99) at the lower end of that range. Within 1.5 eV of the Fermi level it is lowest (0.23) at the upper end of that range."]}, "run_times": {"this_property": ["Our DFT code, r²SCAN single point with density of states (32 atoms, 147 k-points, 720-point k-mesh for the density of states, spin-polarised): 3.7 min on 16 vCPUs (Intel Xeon)."]}}